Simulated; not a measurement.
{"formula": "CsRuBr6", "space_group": "F-43m", "property": "electric field gradients and quadrupole couplings", "method": {"name": "r²SCAN+rVV10", "program": "dft", "known_error": "In our tests on 74 crystals, none a known magnet or with a U, 83 quadrupole couplings lay typically 10% from the measured ones, but small ones can be far off, and in four salts with nearly degenerate d orbitals Fe's Mössbauer splittings were mostly 1.6 to 3 times too large."}, "notes": ["The gradients are for atoms at rest. Vzz is the tensor's principal value of largest size. A coupling is the size of eQVzz/h, for the isotope's tabulated quadrupole moment Q (Stone, IAEA, INDC(NDS)-0833, 2021).", "The gradients are those of the magnetic state, whose order, uneven filling of the orbitals or slight distortion can give a site a gradient or an asymmetry that the structure's symmetry forbids. Where it makes a site's atoms differ, the largest is given. An NQR line leaves out the hyperfine field of that order, which would split it.", "The remaining notes are on the crystal's structure and ground state.", "Without a U, the gap in r²SCAN+rVV10 of a compound with moments on an open d shell can be several times too narrow.", "r²SCAN+rVV10 can choose the wrong magnetic order, or give one to a crystal that really has none."], "caution": "The crystal's structure or ground state is in some doubt; see the notes after the results.", "values": {"sites": {"Cs": {"Vzz_1e21_V_per_m2": 0.0}, "Ru": {"Vzz_1e21_V_per_m2": -0.16, "asymmetry": 0.0, "isotope": "101Ru", "quadrupole_coupling_size_MHz": 1.78, "highest_NQR_line_MHz": 0.534}, "Br": {"Vzz_1e21_V_per_m2": 41.5, "asymmetry": 0.1, "Vzz_axis": "along ⟨100⟩ (towards a neighbouring Ru)", "isotope": "79Br", "quadrupole_coupling_size_MHz": 310, "highest_NQR_line_MHz": 155}}}, "structure": {"cell": {"a": 10.409}, "sites": [["Cs", "4a", 0, 0, 0], ["Ru", "4c", 0.25, 0.25, 0.25], ["Br", "24g", 0.0125, 0.25, 0.25]], "relaxed_in": "r²SCAN+rVV10", "starting_structure": "a calculated one, made by putting other elements into a structure from the Materials Project or the Crystallography Open Database and relaxing it with the learned potential PET-OMat"}, "ground_state": {"method": "r²SCAN+rVV10", "program": "dft", "energy_above_hull_meV_per_atom": 53, "magnetic_order": "antiferromagnetic"}, "notes_on_the_results": {"notes": ["Among the atoms of Br, Vzz lies along 3 different directions.", "By Löwdin's projections, Br's p orbital along the axis of Vzz holds 1.53 electrons, and the two across it 1.84 each on average. These counts move charge from anions to cations, so they compare only between sites with like neighbours, and to about 0.03 electron. In our tests such counts followed large changes of a gradient, but not always those of about 10%.", "The remaining notes are on the crystal's structure and ground state.", "In its magnetic order, a distortion strains the crystal by up to 0.8% and shifts atoms by up to 0.02 Å, which is averaged out in the structure that is given.", "The ground state leaves out spin–orbit coupling, which is strong on Ru, and can change or remove the moments, and with them the order and any gap."]}, "run_times": {"this_property": ["r²SCAN+rVV10 single point with electric field gradients (16 atoms, 64 k-points, spin-polarised): 18 s on 16 vCPUs (AMD EPYC).", "r²SCAN+rVV10 single point (16 atoms, 64 k-points, spin-polarised): 17 s on 16 vCPUs (AMD EPYC).", "Together these used 9.3 vCPU-minutes."]}}